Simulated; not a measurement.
{"formula": "HfPd8", "space_group": "I4/mmm", "property": "optical response and colour of a metal", "method": {"name": "r²SCAN", "program": "dft", "known_error": "In our tests on 21 metals, its reflectance near 633 nm missed the measured one by 4 percentage points in the median, but by 19 to 28 in copper, TiN and AuAl₂, and in an earlier test by 38 in VN."}, "notes": ["The spectrum is that of independent particles, without local fields or spin–orbit coupling. The free electrons' damping isn't calculated, but taken as 0.1 eV. The transitions between bands are smeared by 0.1 eV, and their lifetimes, which would smooth peaks and dips, are left out.", "A reflectance is a flat surface's at normal incidence, and the colour is that of its mirror reflection in daylight. They and ε are means over polarisations. The film is free-standing and has that mean ε, and the sunlight is AM1.5G. The sphere is far smaller than the wavelength, and a value for a range is a mean over photon energy. The dip is the lowest clear local minimum from 390 to 750 nm, and its place is only rough.", "The lowest plasmon is taken as the first energy at which ε₁ rises through zero with an ε₂ under 2, or under 5 if that zero is sharp. The strongest peak of energy loss can lie far higher. Over 8 eV ε₁ often grazes zero, so the plasmon can be many eV wide, and another zero could have counted. Its energy hasn't been tested against measurement."], "values": {"unscreened_plasma_energy_of_free_electrons_eV": 5.13, "least_unscreened_plasma_energy_over_polarisations_eV": 4.98, "polarisation_of_plasmon_and_onset": "none, as they are those of the mean ε", "lowest_plasmon_eV": 8.67, "interband_onset_eV": null, "reflectance_percent": {"450 nm": 51, "550 nm": 55, "633 nm": 55, "650 nm": 56}, "permittivity_at_633_nm": {"ε1": -2.6, "ε2": 18}, "dip_in_reflectance": {"wavelength_nm": 460, "reflectance_percent": 51}, "interband_ε2": {"0.5 eV": 57, "0.75 eV": 46, "1 eV": 42, "1.25 eV": 32, "1.5 eV": 23, "2 eV": 18, "3 eV": 17, "5 eV": 6.2}, "plasmonic_quality_−ε1/ε2_at_633_nm": 0.15, "colour_CIELAB": {"L*": 79, "a*": 0, "b*": 3, "C*": 3}, "sunlight_absorbed_by_an_opaque_piece_percent": 36, "daylight_through_a_10_nm_film_percent": 24, "width_of_hyperbolic_range_eV": 0.0, "absorption_of_a_small_sphere_in_water_um2_per_um3": {"400 to 700 nm": 15, "700 to 1350 nm": 4.8}, "mean_interband_ε2_from_800_to_2500_nm": 39}, "structure": {"cell": {"a": 8.366, "c": 3.943}, "sites": [["Hf", "2a", 0, 0, 0], ["Pd", "8h", 0.3339, 0.3339, 0], ["Pd", "8i", 0.3319, 0, 0]], "relaxed_in": "r²SCAN", "starting_structure": "a calculated one from the Alexandria database"}, "ground_state": {"method": "r²SCAN", "program": "dft", "energy_above_hull_meV_per_atom": 0, "magnetic_order": "none"}, "notes_on_the_results": {"notes": ["The free electrons' plasma energy is 5.13 eV (5.2 across c and 5.0 along c). With the transitions between bands, the lowest plasmon lies at 8.67 eV, where the mean ε₁ rises through zero and ε₂, with the free electrons' part, is 1.8.", "The mean ε₂ of the transitions between bands is already over 1 at 0.3 eV, the lowest energy that is looked at, so no onset is given. A clear window, in which it stays under 1 just above the plasmon, is looked for only where the plasmon lies under 5 eV.", "At 633 nm, depending on the polarisation, it reflects 54% across c and 57% along c, a contrast of 3 points.", "The absorption of a small sphere of it in water has no strong, clear peak between 0.5 and 5 eV, but rises to 86 μm² per μm³ by 5 eV. The sphere's plasmon needs ε₁ near −3.5 and a small ε₂.", "From 2.98 eV to 3.13 eV, ε₁ is negative for one polarisation and positive for another, and that is the widest of several such stretches. But to count as hyperbolic it has to be larger in size than ε₂ in both, and no such range is 0.05 eV wide. Within that stretch it comes nearest at 3.08 eV, where ε is 0.36 + 17i across c and −5.3 + 16i along c."]}, "run_times": {"this_property": ["r²SCAN single point with independent-particle optics (9 atoms, 648 k-points, 176 bands, k·p interpolation between the k-points): 2.4 min on 4 vCPUs (AMD EPYC)."]}}